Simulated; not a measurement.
{"subject": "A step of wet etching: the Nb–O bond of NbO(OH)₂–ONbO(OH)₂, attacked in water by F⁻, with 3 further water molecules", "context": "The cluster is a free molecule that stands for one site of Nb₂O₅, with no lattice to hold it. A metal starts with at most four neighbours here, fewer than it has in many solids, and so may react far more easily than its film. Its levels include its uptake of water, which is taken to be fast, so they aren't like for like with a nonmetal's. It can take up only the case's own few waters, which it shares with any second metal, so it may still have too few. The etchant is met in ammonium fluoride and buffered HF. Clusters and etchants are crossed systematically, so this needn't be a workable etch, and one step's rate isn't a film's etch rate.", "cluster_smiles": "[O]=[Nb]([OH])([OH])[O:2][Nb:1](=[O])([OH])[OH]", "etchant_smiles": "[F-:3]", "numbered_atoms": "1 is the centre, 2 leaves it, and 3 or an atom like it attacks. Protons on N, O, S and halogens are free to move, so the names are of the starting forms.", "total_charge": -1, "method": {"search": "A learned potential (OrbMol-v2), with a correction for the solvent that we fitted to DFT, searched at random for the complexes, intermediates and saddles, with protons passing directly or by way of the other molecules. It kept only paths on which the named etchant breaks the named bond, though a water may bind the centre too, and which leave the cluster's other bonds whole. So an attack by another of the molecules, on another bond or on a capping group may be faster. It also left out structures with a further bridge to a metal, which can be much lower. Most of that search ran on a quicker network that we taught to copy the potential, which then refined the lowest. A second search tried more of the waters on each metal, and other ways of sharing them and their protons, at the minima and saddles of the likelier paths, and a third did so again at those that then seemed to decide the barrier. DFT converged those that seemed clearly lower, and ωB97M-V chose among them. B3LYP-D4 binds each of a metal's ligands about 10 kJ/mol more weakly than ωB97M-V. That, and its liking for H₃O⁺, were then allowed for in choosing those forms, the paths and the side wells. All structures are closed shells, so no path by way of radicals, or of the solid's own electrons and holes, was searched.", "structures_and_vibrations": "B3LYP-D4 in PySCF, in a C-PCM continuum of water with SMD's radii (but at least 2 Å for metals), then converged the lowest candidates, followed each saddle downhill to both its ends by relaxations in short steps, and gave the vibrations, by differences of its forces. Its basis is def2-SVP on H to F, and def2-TZVP on heavier atoms without the main groups' f functions, with diffuse functions on N, chalcogens and halogens. Every structure, vibration and energy here is from DFT or beyond. ", "energies": "Final energies are single points by PySCF, in the def2-TZVPD basis with density fitting, in SMD's continuum of water at 25 °C, with SMD18's radii for Br and I and at least 2 Å for each metal. Elements past Kr have def2's scalar-relativistic core potentials, and there is no other relativity, no spin–orbit coupling and no counterpoise correction. The second continuum is C-PCM, with 1.2 times the van der Waals radii (1.32 Å for H, and at least 2.4 Å for metals) and no surface tensions. The values in a vacuum are on the same structures. There most ions with two or more negative charges don't bind their last electrons, which only the basis holds in. CCSD(T) is a composite estimate of its basis limit in a vacuum, with ωB97M-V's solvation energy added: Hartree–Fock in quadruple zeta, MP2's correlation extrapolated from triple and quadruple zeta (both by PySCF), and Psi4's DLPNO-CCSD(T) less its local MP2 in triple zeta, with its normal cut-offs, but for a tight one on pairs and looser ones on triples. The bases are jun-cc-pV(n+d)Z for H, B to F and Al to Cl, cc-pwCVnZ for the d block, and aug-cc-pwCVnZ less its highest diffuse shell for the heavier p block, with core potentials from Cu on. The d block's outer cores and the heavier p block's d shells are correlated, and other cores are frozen. On 14 small reactions of ours, the local approximation was 0.014 eV (0.6% of their mean size) from canonical CCSD(T) on average, and at most 0.04 eV (3%), and bound every complex a little too weakly.", "charges_and_bond_orders": "Charges, Wiberg's bond orders (both in intrinsic atomic orbitals) and frontier levels are ωB97M-V's in SMD. Atoms are numbered by their lines in that point's own structure, and angles are in degrees.", "free_energies": "A free energy adds to each method's energy the zero-point and thermal terms of a rigid rotor and harmonic oscillator, with Grimme's free-rotor entropy for soft modes, at 1 mol/L. Each state is the lowest arrangement that was found for it, with no symmetry number or entropy of conformers, so values are for one bond. Changes of conformer and of hydrogen bonds, the moves of protons away from an intermediate's centre or within the reactants' and products' complexes, and a metal's uptake of water are all taken to be fast.", "barriers_and_rates": "The barrier is the largest rise in free energy along the path, from the separate reactants, their complex, or any intermediate that is reached before that rise's top. B3LYP-D4, with estimated thermal terms, judges which minima off the path are so reached. But where such a minimum seemed deep enough to raise the barrier, and its way in lay within about 30 kJ/mol of that top, ωB97M-V at 25 °C settles it for all methods. Every method's barrier is along the path that is lowest by ωB97M-V, which needn't be its own lowest. Rates are Eyring's, with no tunnelling or recrossing. The continuum is that of pure water at 25 °C at every temperature, which is a rough stand-in for a hot or concentrated bath, and its own entropy is counted in the energy. Bringing molecules together costs a gas's entropy here, so a barrier from the separate reactants probably grows too fast with temperature, by roughly 15 kJ/mol in 100 K, and these rates give no reliable activation energy."}, "known_errors": "These calculations missed their check against measurements, in every method. On 31 measured rates of molecules in water, ωB97M-V's barriers are 13 kJ/mol (17%) off on average, which is over a hundredfold in rate. It orders 49 of 53 clearly different pairs of molecules' rates rightly, but its differences are about as far off as the measured ones are large. Against 19 etch rates of Si, Ge and their compounds, each taken as one site's barrier, it's 27 kJ/mol (30%) off, and orders only 16 of 21 clear pairs rightly, so it doesn't predict selectivities. Its 22 activation energies are 30 kJ/mol (51%) too low on average. No molecule tested an oxidation, fluoride's attack on Si, or any bond of Si or Ge but Si–O, and nothing tested HfO₂, ZrO₂, a low-k film or any III–V compound but AlN. For metals, ωB97M-V's barriers are 15 kJ/mol (29%) too low on average for eight exchanges on dissolved Al and Ga. Against nine etch rates of metals' oxides they are 44 (54%) too low, and order only 8 of 14 clear pairs rightly. In our own tests, three new searches in place of the one, with an earlier and less thorough way of following them up, moved 102 barriers by 4 kJ/mol (6%) on average, 13 of them by over 10, and by at most 26. Converging and vibrating the structures again in a triple-zeta basis on every atom moved 21 smaller cases' barriers by 1.2 kJ/mol (1.4%) on average, and by at most 4. The forces leave out the grid's response. Adding it, on a finer grid, moved 34 structures' free energies by 0.3 kJ/mol on average (0.4% of a typical barrier), and by at most 3.", "separate_reactants": {"about": "The zero of every level is the cluster alone at 1 mol/L, and the etchant together with its waters at 1 mol/L, each in the continuum. Its metal has taken up no more water there, so the other levels include any that it then binds.", "cluster": {"centre": "Nb6", "centre's_charge": 1.92, "centre's_neighbours": [{"atoms": "Nb6–O5", "group": "O(Nb), which leaves", "length_ang": 1.918, "bond_order": 0.84, "charge": -0.82, "hydrogen_bonds_accepted": 0}, {"atoms": "Nb6–O7", "group": "O", "length_ang": 1.73, "bond_order": 1.8, "charge": -0.72, "hydrogen_bonds_accepted": 0, "angle_from_the_leaving_atom": 108}, {"atoms": "Nb6–O8", "group": "OH", "length_ang": 1.916, "bond_order": 0.9, "charge": -0.81, "hydrogen_bonds_accepted": 0, "angle_from_the_leaving_atom": 110}, {"atoms": "Nb6–O9", "group": "OH", "length_ang": 1.917, "bond_order": 0.9, "charge": -0.81, "hydrogen_bonds_accepted": 0, "angle_from_the_leaving_atom": 110}], "highest_filled_eV": -11.286, "lowest_empty_eV": 0.544}, "etchant_with_its_waters": {"molecules": "F⁻ + 3 H₂O", "highest_filled_eV": -11.043, "imaginary_modes_counted_as_real_per_cm": ["44i"]}}, "mechanism": "binding first: the metal takes a new group, beside its waters or in place of one, and the bond breaks afterwards", "lowest_path_found": [{"point": "the reactants' complex", "molecules": "Nb₂H₁₀O₁₀ + F⁻", "free_energy_at_25_C_kJ_per_mol": {"ωB97M-V": -21.1, "PBE0-D3(BJ)": -8.0, "r²SCAN-D4": -29.4, "LC-ωPBE-D3(BJ)": -14.2, "ωB97M-V in C-PCM": -59.6}, "energy_without_thermal_terms_by_ωB97M-V_kJ_per_mol": -106.8, "centre": "Nb6", "centre's_charge": 1.86, "centre's_neighbours": [{"atoms": "Nb6–O5", "group": "O(Nb), which leaves", "length_ang": 1.902, "bond_order": 0.9, "charge": -0.83, "hydrogen_bonds_accepted": 0}, {"atoms": "Nb6–O7", "group": "OH", "length_ang": 1.954, "bond_order": 0.81, "charge": -0.85, "hydrogen_bonds_accepted": 0, "angle_from_the_leaving_atom": 130}, {"atoms": "Nb6–O8", "group": "OH", "length_ang": 1.91, "bond_order": 0.93, "charge": -0.85, "hydrogen_bonds_accepted": 0, "angle_from_the_leaving_atom": 96}, {"atoms": "Nb6–O9", "group": "O", "length_ang": 1.767, "bond_order": 1.57, "charge": -0.8, "hydrogen_bonds_accepted": 1, "angle_from_the_leaving_atom": 108}, {"atoms": "Nb6–O13", "group": "OH₂", "length_ang": 2.355, "bond_order": 0.23, "charge": -0.75, "hydrogen_bonds_accepted": 0, "angle_from_the_leaving_atom": 77}]}, {"point": "saddle 1", "what": "Between the two ends of its descents, Nb6–F10 forms.", "unstable_mode_per_cm": "82i", "that_mode_mostly_changes": ["Nb6–F10"], "free_energy_at_25_C_kJ_per_mol": {"ωB97M-V": -16.8, "PBE0-D3(BJ)": 4.0, "r²SCAN-D4": -22.1, "LC-ωPBE-D3(BJ)": -5.8, "ωB97M-V in C-PCM": -49.6}, "energy_without_thermal_terms_by_ωB97M-V_kJ_per_mol": -116.9, "centre": "Nb6", "centre's_charge": 1.81, "centre's_neighbours": [{"atoms": "Nb6–O5", "group": "O(Nb), which leaves", "length_ang": 1.92, "bond_order": 0.85, "charge": -0.84, "hydrogen_bonds_accepted": 0}, {"atoms": "Nb6–O7", "group": "O", "length_ang": 1.74, "bond_order": 1.78, "charge": -0.73, "hydrogen_bonds_accepted": 0, "angle_from_the_leaving_atom": 109}, {"atoms": "Nb6–O8", "group": "OH", "length_ang": 1.965, "bond_order": 0.76, "charge": -0.88, "hydrogen_bonds_accepted": 0, "angle_from_the_leaving_atom": 132}, {"atoms": "Nb6–O9", "group": "OH", "length_ang": 1.952, "bond_order": 0.84, "charge": -0.85, "hydrogen_bonds_accepted": 0, "angle_from_the_leaving_atom": 100}, {"atoms": "Nb6–F10", "group": "F", "length_ang": 2.848, "bond_order": 0.07, "charge": -0.7, "hydrogen_bonds_accepted": 3, "angle_from_the_leaving_atom": 75}, {"atoms": "Nb6–O12", "group": "OH₂", "length_ang": 2.371, "bond_order": 0.23, "charge": -0.74, "hydrogen_bonds_accepted": 0, "angle_from_the_leaving_atom": 78}]}, {"point": "intermediate 1", "what": "an intermediate with the bond whole, and a new group other than water on the metal", "molecules": "Nb₂H₁₀O₁₀F⁻", "free_energy_at_25_C_kJ_per_mol": {"ωB97M-V": -61.2, "PBE0-D3(BJ)": -36.0, "r²SCAN-D4": -64.3, "LC-ωPBE-D3(BJ)": -50.9, "ωB97M-V in C-PCM": -104.8}, "energy_without_thermal_terms_by_ωB97M-V_kJ_per_mol": -147.3, "centre": "Nb6", "centre's_charge": 1.83, "centre's_neighbours": [{"atoms": "Nb6–O5", "group": "O(Nb), which leaves", "length_ang": 1.963, "bond_order": 0.76, "charge": -0.84, "hydrogen_bonds_accepted": 0}, {"atoms": "Nb6–O7", "group": "OH", "length_ang": 1.989, "bond_order": 0.75, "charge": -0.88, "hydrogen_bonds_accepted": 0, "angle_from_the_leaving_atom": 158}, {"atoms": "Nb6–O8", "group": "O", "length_ang": 1.753, "bond_order": 1.71, "charge": -0.77, "hydrogen_bonds_accepted": 0, "angle_from_the_leaving_atom": 102}, {"atoms": "Nb6–O9", "group": "OH", "length_ang": 2.053, "bond_order": 0.57, "charge": -0.87, "hydrogen_bonds_accepted": 1, "angle_from_the_leaving_atom": 84}, {"atoms": "Nb6–F10", "group": "F", "length_ang": 1.985, "bond_order": 0.56, "charge": -0.61, "hydrogen_bonds_accepted": 0, "angle_from_the_leaving_atom": 90}, {"atoms": "Nb6–O11", "group": "OH₂", "length_ang": 2.506, "bond_order": 0.16, "charge": -0.77, "hydrogen_bonds_accepted": 0, "angle_from_the_leaving_atom": 81}]}, {"point": "held point 1", "what": "No lower saddle was found for this part, in which Nb6–O5 breaks. In its place this is the structure relaxed with O5–Nb6 held apart, from which DFT falls to the bonded side when it's let go.", "force_left_on_that_bond_eV_per_ang": 0.04, "free_energy_at_25_C_kJ_per_mol": {"ωB97M-V": -18.2, "PBE0-D3(BJ)": 0.2, "r²SCAN-D4": -23.0, "LC-ωPBE-D3(BJ)": -10.9, "ωB97M-V in C-PCM": -49.0}, "energy_without_thermal_terms_by_ωB97M-V_kJ_per_mol": -103.7, "centre": "Nb6", "centre's_charge": 1.87, "centre's_neighbours": [{"atoms": "Nb6–O5", "group": "O(Nb), which leaves", "length_ang": 3.679, "bond_order": 0, "charge": -0.7, "hydrogen_bonds_accepted": 0}, {"atoms": "Nb6–O7", "group": "O", "length_ang": 1.746, "bond_order": 1.73, "charge": -0.77, "hydrogen_bonds_accepted": 0, "angle_from_the_leaving_atom": 177}, {"atoms": "Nb6–O8", "group": "OH", "length_ang": 2.057, "bond_order": 0.57, "charge": -0.87, "hydrogen_bonds_accepted": 1, "angle_from_the_leaving_atom": 76}, {"atoms": "Nb6–O9", "group": "OH", "length_ang": 1.937, "bond_order": 0.87, "charge": -0.85, "hydrogen_bonds_accepted": 0, "angle_from_the_leaving_atom": 77}, {"atoms": "Nb6–F10", "group": "F", "length_ang": 1.984, "bond_order": 0.56, "charge": -0.62, "hydrogen_bonds_accepted": 0, "angle_from_the_leaving_atom": 76}, {"atoms": "Nb6–O12", "group": "OH", "length_ang": 1.978, "bond_order": 0.76, "charge": -0.88, "hydrogen_bonds_accepted": 0, "angle_from_the_leaving_atom": 72}]}, {"point": "the products' complex", "molecules": "NbH₆O₅F + NbH₄O₅⁻", "free_energy_at_25_C_kJ_per_mol": {"ωB97M-V": -27.9, "PBE0-D3(BJ)": -8.4, "r²SCAN-D4": -32.0, "LC-ωPBE-D3(BJ)": -20.0, "ωB97M-V in C-PCM": -65.5}, "energy_without_thermal_terms_by_ωB97M-V_kJ_per_mol": -115.9, "centre": "Nb6", "centre's_charge": 1.83, "centre's_neighbours": [{"atoms": "Nb6–O5", "group": "OH(Nb), which leaves", "length_ang": 5.147, "bond_order": 0, "charge": -0.84, "hydrogen_bonds_accepted": 0}, {"atoms": "Nb6–O7", "group": "OH", "length_ang": 1.953, "bond_order": 0.83, "charge": -0.84, "hydrogen_bonds_accepted": 0}, {"atoms": "Nb6–O8", "group": "O", "length_ang": 1.744, "bond_order": 1.78, "charge": -0.73, "hydrogen_bonds_accepted": 0}, {"atoms": "Nb6–O9", "group": "OH", "length_ang": 1.931, "bond_order": 0.88, "charge": -0.83, "hydrogen_bonds_accepted": 0}, {"atoms": "Nb6–F10", "group": "F", "length_ang": 1.984, "bond_order": 0.56, "charge": -0.61, "hydrogen_bonds_accepted": 0}, {"atoms": "Nb6–O11", "group": "OH₂", "length_ang": 2.402, "bond_order": 0.2, "charge": -0.78, "hydrogen_bonds_accepted": 0}, {"atoms": "Nb6–O12", "group": "OH₂", "length_ang": 2.231, "bond_order": 0.32, "charge": -0.73, "hydrogen_bonds_accepted": 0}]}], "barrier": {"at_25_C_kJ_per_mol": {"ωB97M-V": 43.1, "PBE0-D3(BJ)": 36.2, "r²SCAN-D4": 41.3, "LC-ωPBE-D3(BJ)": 40.0, "ωB97M-V in C-PCM": 55.8}, "range_over_the_methods_kJ_per_mol": 19.6, "that_range_as_percent_of_ωB97M-V's_barrier": 46, "by_ωB97M-V_it_runs": "from intermediate 1 to held point 1", "its_parts_by_ωB97M-V_kJ_per_mol": {"energy_in_a_vacuum": 104.4, "the_continuum": -60.8, "zero_point_energy": -2.3, "thermal_enthalpy": -2.5, "minus_T_times_entropy": 4.2}, "the_same_rise_by_the_structures'_B3LYP-D4_kJ_per_mol": 41.1}, "rates": [{"celsius": 25, "barrier_by_ωB97M-V_kJ_per_mol": 43.1, "log10_of_the_rate_per_second_with_1_mol_per_L_of_etchant": {"ωB97M-V": 5.3, "PBE0-D3(BJ)": 6.5, "r²SCAN-D4": 5.6, "LC-ωPBE-D3(BJ)": 5.8, "ωB97M-V in C-PCM": 3.0}}, {"celsius": 80, "barrier_by_ωB97M-V_kJ_per_mol": 44.1, "log10_of_the_rate_per_second_with_1_mol_per_L_of_etchant": {"ωB97M-V": 6.3, "PBE0-D3(BJ)": 7.4, "r²SCAN-D4": 6.6, "LC-ωPBE-D3(BJ)": 6.8, "ωB97M-V in C-PCM": 4.5}}], "net_reaction": {"about": "That bond's reaction with the neutral reagent, between separate molecules in the continuum with no explicit water, each at 1 mol/L but for water, which is pure. Against eight measured equilibria, ωB97M-V's net reactions are 28 kJ/mol (109%) too favourable for the four in which HF replaces a borate's OH, and 6 (47%) off on average for the rest. Against the NBS tables (Wagman et al., J. Phys. Chem. Ref. Data 11, Suppl. 2, 1982), ωB97M-V in SMD hydrates a lone HF 14 kJ/mol (43%) too weakly, and a water 4 kJ/mol (16%) too strongly, which by itself makes the side with HF too high.", "smiles": "F + [O]=[Nb]([OH])([OH])[O][Nb](=[O])([OH])[OH] >> [O]=[Nb]([OH])([OH])[F] + [O]=[Nb]([OH])([OH])[OH]", "free_energy_at_25_C_kJ_per_mol": {"ωB97M-V": -31.3, "PBE0-D3(BJ)": -27.1, "r²SCAN-D4": -32.3, "LC-ωPBE-D3(BJ)": -31.7, "CCSD(T)": -17.0, "ωB97M-V in C-PCM": -24.3}, "energy_without_thermal_terms_by_ωB97M-V_kJ_per_mol": -19.3}, "other_saddles_or_held_points": {"about": "These are the structures' own B3LYP-D4 energies, with no thermal terms, above the reactants' complex. None is on the paths above.", "list": [{"between": ["the products' complex", "an intermediate with the bond whole, and a new group other than water on the metal"], "is_a_saddle": true, "energy_kJ_per_mol": 19.8, "changing_bonds_ang": ["O–Nb 3.48"]}, {"between": ["intermediate 1", "an intermediate with the bond whole, and a new group other than water on the metal"], "is_a_saddle": true, "energy_kJ_per_mol": 30.5, "changing_bonds_ang": ["O–H 1.20", "O–H 1.23"]}]}, "starts_in_the_search": 9453, "doubts": ["Some of these results are doubtful; see the notes after them."], "series": ["MO(OH)₂–OMO(OH)₂, in which what changes is the element M", "NbO(OH)₂–ONbO(OH)₂ with each etchant"], "structures_ang": {"the separate cluster": ["O -0.742 1.540 -2.140", "Nb -0.980 1.548 -0.426", "O -2.856 1.483 -0.040", "O -0.230 3.146 0.318", "O -0.106 0.009 0.311", "Nb 1.027 -1.538 0.325", "O 2.045 -1.480 -1.072", "O -0.034 -3.133 0.275", "O 2.109 -1.538 1.907", "H -3.551 1.402 -0.714", "H 0.262 3.809 -0.194", "H -0.025 -3.774 -0.455", "H 3.079 -1.475 1.905"], "the reactants' complex": ["O 0.613 3.045 -0.787", "Nb -0.371 1.660 -0.406", "O -2.102 2.598 -0.257", "O -0.596 0.867 -2.223", "O 0.973 0.296 0.061", "Nb 1.255 -1.575 0.258", "O 2.725 -2.696 -0.374", "O 1.796 -1.492 2.087", "O -0.324 -2.368 0.291", "F 0.691 0.364 3.400", "O -1.940 -0.173 0.105", "O -0.398 1.813 1.784", "O 0.999 -1.314 -2.068", "H -2.880 2.149 0.104", "H -0.347 1.416 -2.982", "H 1.378 -0.781 2.680", "H 2.695 -3.245 -1.172", "H -1.484 -1.049 0.167", "H -2.642 -0.288 -0.553", "H -1.151 2.244 2.214", "H 0.073 1.176 2.480", "H 0.670 -2.083 -2.559", "H 0.367 -0.566 -2.250"], "saddle 1": ["O -1.182 1.843 1.394", "Nb 0.096 0.407 1.871", "O 1.139 1.150 3.049", "O -1.039 -0.629 3.114", "O 1.102 0.645 0.204", "Nb 1.078 0.491 -1.709", "O 1.901 1.860 -2.400", "O -0.251 -0.228 -2.966", "O 2.484 -0.841 -1.951", "F 0.493 -2.125 -0.749", "O -1.466 -0.826 0.334", "O -0.763 1.928 -1.299", "O 1.121 -1.585 1.614", "H -1.127 2.695 1.853", "H -1.662 -1.262 2.725", "H -0.492 0.293 -3.748", "H 2.121 -1.673 -1.581", "H -0.858 -1.413 -0.194", "H -1.868 -0.231 -0.316", "H -1.578 1.701 -1.773", "H -1.009 1.991 -0.338", "H 0.803 -2.284 2.207", "H 0.958 -1.908 0.659"], "intermediate 1": ["O -0.178 -1.849 -1.428", "Nb -0.289 -1.570 0.307", "O -1.969 -0.079 0.226", "O -1.819 -2.735 0.788", "O 0.650 0.103 0.495", "Nb 1.161 1.824 -0.298", "O 1.403 3.214 -1.700", "O 1.543 2.789 1.115", "O -0.865 2.115 -0.461", "F 2.969 1.100 -0.682", "O 0.753 0.533 -2.407", "O 1.153 -2.769 0.885", "O -0.530 -1.106 2.712", "H -2.770 -0.324 -0.260", "H -2.436 -2.521 1.503", "H 1.176 3.015 -2.621", "H -1.649 0.833 -0.107", "H 0.447 -0.379 -2.176", "H -1.197 2.664 -1.184", "H 1.353 -2.832 1.832", "H 1.551 0.409 -2.943", "H 0.188 -0.575 3.092", "H -0.643 -1.859 3.312"], "held point 1": ["O -2.649 1.195 -0.437", "Nb -1.276 0.384 0.716", "O 0.040 1.182 -0.921", "O -2.378 0.198 2.327", "O -1.312 -1.271 0.180", "Nb 2.041 -2.288 -0.940", "O 3.587 -2.842 -1.533", "O 1.732 -0.491 -1.891", "O 2.411 -1.178 0.604", "F 1.477 -3.735 0.294", "O 0.487 0.408 1.644", "O 0.720 -3.012 -2.222", "O -1.115 2.755 1.398", "H -0.462 1.499 -1.688", "H -2.562 0.989 2.857", "H 1.471 -0.586 -2.819", "H 1.710 -0.609 1.020", "H -2.716 2.147 -0.599", "H 0.932 1.246 1.845", "H 0.737 0.526 -1.289", "H -0.203 -2.717 -2.190", "H -0.730 2.935 2.271", "H -1.941 3.263 1.373"], "the products' complex": ["O -1.893 0.494 -0.894", "Nb -1.063 -1.060 -1.916", "O -2.225 -1.344 -3.187", "O -1.441 -2.035 -0.211", "O 0.303 -2.405 -2.324", "Nb 1.428 0.494 1.777", "O 0.914 0.123 3.625", "O 3.152 0.280 1.926", "O 0.947 -1.180 0.942", "F 1.307 2.458 2.035", "O -0.927 0.889 1.510", "O 1.476 1.304 -0.302", "O 0.280 0.376 -2.416", "H -1.213 1.766 1.808", "H -2.219 -1.762 0.298", "H 0.942 0.109 -3.073", "H 0.051 -1.477 0.658", "H 1.010 0.920 -1.119", "H -2.019 1.319 -1.387", "H 1.391 2.268 -0.356", "H 1.138 -2.450 -1.831", "H -0.029 0.140 3.851", "H -1.310 0.772 0.585"]}, "notes_on_the_results": {"doubts": ["The highest point of the climb is held point 1, and no saddle, so the barrier is only a rough one."]}, "run_times": ["search by a learned potential (OrbMol-v2) plus a model of solvation, 7 runs (10 to 23 atoms): 95 to 1,212 s each on 16 vCPUs (AMD EPYC, Intel Xeon).", "convergence of saddles, with the descents to their ends, by B3LYP-D4 in C-PCM water, in PySCF, 6 runs (23 atoms): 622 to 1,346 s each on 8 vCPUs (AMD EPYC, Intel Xeon).", "relaxation of the lowest candidates by B3LYP-D4 in C-PCM water, in PySCF, 8 runs (13 to 23 atoms): 368 to 688 s each on 8 vCPUs (AMD EPYC, Intel Xeon).", "vibrations by B3LYP-D4 in C-PCM water, in PySCF, 6 runs (13 to 23 atoms): 224 to 1,258 s each on 16 vCPUs (AMD EPYC, Intel Xeon).", "def2-TZVPD single points in PySCF, in four functionals in SMD water, and in ωB97M-V also in C-PCM and a vacuum, 14 runs (23 atoms): 580 to 1,143 s each on 8 vCPUs (AMD EPYC, Intel Xeon).", "relaxed scan of a bond by B3LYP-D4 in C-PCM water, in PySCF (23 atoms): 580 s on 8 vCPUs (AMD EPYC).", "relaxation of the lowest candidates by B3LYP-D4 in C-PCM water, in PySCF, 4 runs (2 to 10 atoms): 12 to 149 s each on 4 vCPUs (AMD EPYC, Intel Xeon).", "vibrations by B3LYP-D4 in C-PCM water, in PySCF, 4 runs (2 to 10 atoms): 7 to 127 s each on 4 vCPUs (AMD EPYC, Intel Xeon).", "search by a learned potential (OrbMol-v2) plus a model of solvation, 3 runs (2 to 8 atoms): 11 to 244 s each on 4 vCPUs (AMD EPYC, Intel Xeon).", "def2-TZVPD single points in PySCF, in four functionals in SMD water, and in ωB97M-V also in C-PCM and a vacuum, 5 runs (2 to 13 atoms): 11 to 470 s each on 4 vCPUs (AMD EPYC, Intel Xeon)."]}